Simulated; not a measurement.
{"formula": "Co2FeCl6", "space_group": "Ibam", "property": "altermagnetism and spin splitting", "method": {"name": "r²SCAN+U+rVV10 (U = 2.3 eV on Co and 2.5 eV on Fe)", "program": "dft", "known_error": "Its classing of a given order agreed with a second analysis for all 137 antiferromagnets in our tests, so it is as sure as the calculated order and structure."}, "notes": ["In the calculated order, spins are opposed in all of the Co–Co pairs at 3.54 Å and in all of the Co–Fe pairs at 3.81 Å. The real crystal's pattern can be another.", "The remaining notes are on the crystal's structure and ground state.", "In our tests on five chlorides and bromides, the gap in r²SCAN with a U was up to 1.5 eV too narrow.", "r²SCAN+U+rVV10 can choose the wrong magnetic order, or give one to a crystal that really has none."], "caution": "The crystal's structure or ground state is in some doubt; see the notes after the results.", "values": {"is_altermagnet": false, "largest_spin_moment_within_a_sphere_μB": 3.5, "best_other_order_less_best_altermagnet_meV_per_magnetic_atom": -6.9}, "structure": {"cell": {"a": 6.071, "b": 12.752, "c": 11.881}, "sites": [["Co", "8j", 0.1183, 0.1787, 0], ["Fe", "4a", 0, 0, 0.25], ["Cl", "8j", 0.2455, 0.348, 0], ["Cl", "16k", 0.2473, 0.3906, 0.3384]], "relaxed_in": "r²SCAN+U+rVV10 (U = 2.3 eV on Co and 2.5 eV on Fe)", "starting_structure": "a calculated one from the Alexandria database"}, "ground_state": {"method": "r²SCAN+U+rVV10", "program": "dft", "energy_above_hull_meV_per_atom": 93, "magnetic_order": "antiferromagnetic"}, "notes_on_the_results": {"notes": ["It isn't an altermagnet, since a translation takes one spin's atoms to the other's, which makes the two spins' bands the same at every k-point. Of the orders that were searched, the best altermagnet lies 6.9 meV per Co or Fe atom higher. That compares the best order of each sort on the structure and k-points of the search's rougher runs, and so leaves out what each gains by relaxing.", "The remaining notes are on the crystal's structure and ground state.", "The crystal's relaxation moved far from the starting structure.", "The crystal's relaxation began in space group C2/c with 18 atoms in the primitive cell, and ended within 0.03 Å of the higher symmetry of space group Ibam."]}}